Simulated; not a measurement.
{"formula": "C7H8CuN4S2", "space_group": "P-1", "property": "relaxed structure and formation energy", "method": {"name": "r²SCAN+rVV10", "program": "dft", "known_error": "On molecular and organic crystals with hydrogen in our tests, none with a Hubbard U, it put 14 formation energies 0.1 eV per atom below their measured enthalpies, and made volumes 5% too small, on average. Its competing phases and elements may have used any of our builds. Put on one zero, their energies agreed within 0.13 meV per atom in nine of ten, but about one magnetic run in fifty ended in another state."}, "notes": ["The hull is built from a list of measured and predicted phases of these elements, in the same method. Most of those were relaxed by a learned potential and then loosely by DFT, which in a few left the potential's cell as it was.", "In our tests the cohesive energies of 22 transition metals missed by 0.4 eV per atom on average, and a compound carries its elements' errors in proportion.", "The formation energy leaves out zero-point energy, which matters with so much hydrogen, and in our tests those of compounds rich in N–H bonds lay 0.06 to 0.19 eV per atom below their measured enthalpies.", "The cohesive energy is relative to free atoms, and not to free molecules.", "An organic compound can lie far above the hull and still keep, since its bonds change only over high barriers.", "The groups are judged by their atoms' distances, and leave out bonds to metals.", "A label such as C1 counts that element's sites, in the structure's order.", "The formation energy is relative to fcc Cu, graphite, N₂ molecules, H₂ molecules and orthorhombic S₈.", "Our list of phases has no other structure of this formula, so none was compared.", "Its gap is called direct or indirect in the zone of the magnetic cell, which is twice as large as the crystal's primitive cell and folds its bands.", "Without a U, the gap in r²SCAN+rVV10 of a compound with moments on an open d shell can be several times too narrow.", "r²SCAN+rVV10 can choose the wrong magnetic order, or give one to a crystal that really has none."], "values": {"formation_energy_eV_per_atom": -0.007, "energy_above_hull_meV_per_atom": 217, "cohesive_energy_eV_per_atom": 4.65, "band_gap_eV": 1.07, "gap_is_direct": true, "least_direct_gap_eV": 1.07, "density_g_per_cm3": 1.95, "volume_Å3_per_atom": 10.67, "magnetic_order": "antiferromagnetic", "kind_of_order_is_decided_in_this_method": true, "net_moment_μB_per_formula_unit": 0.0, "covalent_groups_of_non_metals_per_formula_unit": {"C7H7N4S": 1, "SH": 1}, "dimensions_of_bonding": 0, "is_polar": false, "nearest_neighbours_Å": {"N–H": 1.01, "C–H": 1.08, "C–N": 1.3, "H–S": 1.35, "C–S": 1.75, "Cu–N": 1.98}, "neighbours": {"Cu": "2 N at 1.98 and 2.03 Å (81° apart) and 3 S (1 at 2.26, 1 at 2.28 and 1 at 2.81 Å)", "C1": "2 N at 1.33 Å (117° apart) and 1 S at 1.75 Å", "C2 and C3": "1 H at 1.08 to 1.09 Å, 1 N at 1.30 to 1.33 Å and 1 C at 1.39 to 1.44 Å (N–C–C 116 to 122°)", "C4": "1 N at 1.36 Å and 2 C at 1.39 and 1.44 Å", "C5, C6 and C7": "1 H at 1.08 to 1.09 Å and 2 C at 1.39 Å (C–C–C 119°)", "N1": "1 C at 1.33 Å and 1 N at 1.34 Å (C–N–N 113°)", "N2": "1 C at 1.30 Å, 1 N at 1.34 Å (C–N–N 120°) and 1 Cu at 1.98 Å", "N3": "2 C at 1.33 and 1.36 Å (119° apart) and 1 Cu at 2.03 Å", "N4": "2 H at 1.01 and 1.03 Å (119° apart) and 1 C at 1.33 Å", "H1": "1 N at 1.03 Å, facing 1 N at 2.03 Å (N–H···N 174°)", "H2, H4, H5, H7 and H8": "1 C at 1.08 to 1.09 Å", "H3": "1 N at 1.01 Å, facing 1 S at 2.95 Å (N–H···S 125°)", "H6": "1 S at 1.35 Å, facing 1 S at 2.79 Å (S–H···S 165°)", "S1": "1 C at 1.75 Å and 2 Cu at 2.28 and 2.81 Å", "S2": "1 H at 1.35 Å and 1 Cu at 2.26 Å"}, "shortest_distances_of_other_pairs_Å": {"Cu–C": 2.79, "Cu–Cu": 3.5}, "lowest_mixture_of_other_formulas": [{"formula": "C3H6N6", "space_group": "P2_1/c", "share_of_atoms": 0.303, "formation_energy_eV_per_atom": -0.23}, {"formula": "(NH4)2S", "space_group": "Fm-3m", "share_of_atoms": 0.292, "formation_energy_eV_per_atom": -0.377, "structure_is_from": "OQMD"}, {"formula": "C", "share_of_atoms": 0.258}, {"formula": "CuS", "space_group": "R-3m", "share_of_atoms": 0.091, "formation_energy_eV_per_atom": -0.291, "structure_is_from": "our own calculations"}, {"formula": "(NH4)2S5", "space_group": "P2_1/c", "share_of_atoms": 0.057, "formation_energy_eV_per_atom": -0.3, "structure_is_from": "the Materials Project"}], "energy_above_that_mixture_meV_per_atom": 217}, "measured": ["The calculation began from the structure of COD 7053157 (New Journal of Chemistry, 2013, doi:10.1039/c3nj00321c).", "Measured: volume 11.05 Å³/atom (100 K, diffraction)."], "structure": {"cell": {"a": 7.221, "b": 8.309, "c": 8.805, "alpha": 110.48, "beta": 91.15, "gamma": 106.84}, "sites": [["Cu", "2i", 0.0438, 0.3368, 0.0658], ["C", "2i", 0.1044, 0.2589, 0.714], ["C", "2i", 0.1897, 0.7807, 0.6854], ["C", "2i", 0.2096, 0.0091, 0.1185], ["C", "2i", 0.2527, -0.0179, 0.9543], ["C", "2i", 0.3289, 0.9024, 0.638], ["C", "2i", 0.392, 0.1119, 0.9154], ["C", "2i", 0.4311, 0.0708, 0.7552], ["N", "2i", 0.0329, 0.8886, 0.2869], ["N", "2i", 0.0826, 0.8738, 0.138], ["N", "2i", 0.1516, 0.819, 0.8388], ["N", "2i", 0.1684, 0.2529, 0.5718], ["H", "2i", 0.1191, 0.1342, 0.4718], ["H", "2i", 0.1061, 0.6483, 0.5973], ["H", "2i", 0.271, 0.36, 0.5628], ["H", "2i", 0.2786, 0.1373, 0.219], ["H", "2i", 0.3525, 0.862, 0.511], ["H", "2i", 0.4268, 0.5227, 0.2162], ["H", "2i", 0.469, 0.2413, 0.0109], ["H", "2i", 0.4593, 0.8295, 0.2763], ["S", "2i", 0.2074, 0.453, 0.8892], ["S", "2i", 0.2673, 0.4912, 0.2919]], "relaxed_in": "r²SCAN+rVV10", "before_relaxation": {"source": "a measured one from the Crystallography Open Database", "space_group": "P-1", "cell": {"a": 7.668, "b": 8.251, "c": 8.861, "alpha": 111.22, "beta": 93.98, "gamma": 108.04}, "sites": [["Cu", "2i", 0.0263, 0.3377, 0.0712], ["C", "2i", 0.0949, 0.2623, 0.7256], ["C", "2i", 0.1947, 0.7996, 0.6966], ["C", "2i", 0.2156, 0.0244, 0.1349], ["C", "2i", 0.2594, 0.0035, 0.9714], ["C", "2i", 0.3286, 0.932, 0.662], ["C", "2i", 0.3912, 0.1406, 0.9447], ["C", "2i", 0.4258, 0.103, 0.7849], ["N", "2i", 0.0391, 0.8929, 0.2894], ["N", "2i", 0.0877, 0.8803, 0.1422], ["N", "2i", 0.1559, 0.8326, 0.8482], ["N", "2i", 0.1605, 0.2636, 0.5906], ["H", "2i", 0.1149, 0.1642, 0.4969], ["H", "2i", 0.1278, 0.6811, 0.6096], ["H", "2i", 0.2495, 0.3639, 0.5953], ["H", "2i", 0.2768, 0.1367, 0.2304], ["H", "2i", 0.3523, 0.9034, 0.5533], ["H", "2i", 0.3822, 0.4777, 0.2944], ["H", "2i", 0.4577, 0.2585, 0.0327], ["H", "2i", 0.4842, 0.8045, 0.2376], ["S", "2i", 0.196, 0.4599, 0.9104], ["S", "2i", 0.2402, 0.5087, 0.3105]]}}, "notes_on_the_results": {"notes": ["DFT reaches this structure both by itself and after a learned potential has taken the relaxation's first steps. No distortion of lower symmetry was looked for, except any that an order of spins or orbitals brings, so the crystal may be unstable against one.", "Through its 2 N and 3 S, Cu shares an edge with 1 Cu. That count leaves out C.", "The strongest bonds, judged by their lengths, form separate Cu₂C₁₄N₈H₁₆S₄ groups, and the shortest contact between those is N–H at 2.03 Å. Between atoms other than H it is N–N at 3.05 Å.", "The CuS in the mixture lies 8 meV per atom below a measured form, which is in space group P6_3/mmc (COD 9009723)."]}, "run_times": {"relaxation_and_ground_state": ["The learned potential PET-MAD, first guess at the structure, which DFT may not use (44 atoms): 23 s on 4 vCPUs (Intel Xeon).", "r²SCAN+rVV10 single point, 27 runs: from 9 s (44 atoms, 36 k-points, light settings) to 41 s (44 atoms, 96 k-points, spin-polarised) on 16 vCPUs (AMD EPYC), summing to 8.4 min.", "r²SCAN+rVV10 relaxation, 7 runs (spin-polarised): from 19 s (44 atoms, 24 k-points, 2 steps) to 78 s (44 atoms, 36 k-points, 13 steps) on 16 vCPUs (AMD EPYC), summing to 5.2 min.", "r²SCAN+rVV10 single point with band energies, 2 runs (88 atoms, 48 k-points, spin-polarised): 2.3 min (bands at 53 k-points) and 2.4 min (bands at 78 k-points) on 16 vCPUs (AMD EPYC).", "Together these used 4.9 vCPU-hours."]}}